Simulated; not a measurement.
{"formula": "RbU3O9", "space_group": "Cmmm", "property": "effective masses", "method": {"name": "r²SCAN+U without spin–orbit coupling or phonons, as the bare bands' conductivity masses, averaged over each edge's carriers at 300 K", "program": "The DFT code and BoltzTraP2 26.3.1"}, "notes": ["A carrier's mass is the harmonic mean over directions.", "The distance to the next band is the least at one k-point, among the states within 0.1 eV of the edge.", "The moments are held in their order, which a real crystal may have lost at 300 K. Another order, even of nearly the same energy, can halve or double a heavy mass.", "Values are capped at 50 mₑ. A heavier mass is only rough, and the interpolation's noise can make it far too light.", "These masses can depend strongly on the U, and with the same U two codes differed by a quarter in one of our tests. Real carriers in such a crystal may hop as small polarons, which are left out.", "In reality an actinide's 5f bands are much changed by spin–orbit coupling and by correlation, which are left out, so the figures for any edge that is made of them are only a rough guide.", "The remaining notes are on the crystal's structure and ground state.", "The ground state's moments on uranium are the spins alone, without the orbital moments that spin–orbit coupling brings. The real moments on uranium, and their order, may be quite different, or they may vanish.", "In our tests on UO₂, CeO₂ and CeF₃, the gap in r²SCAN+U was about 1 to 3 eV too narrow (against the measured gaps in Chen and Kaltsoyannis, J. Phys. Chem. C 126, 11426, 2022; Lukens et al., Chemical Science, 2023; and Itoh et al., Journal of Luminescence, 2009).", "With spin–orbit coupling a gap in r²SCAN+U is usually too narrow, so it needn't be nearer the real one than the gap without.", "r²SCAN+U can choose the wrong magnetic order, or give one to a crystal that really has none.", "With a U, an order of the f orbitals can distort a crystal far more than it really does."], "caution": "Some of these results are doubtful; see the notes after them.", "values": {"electron_mass_mₑ": 28, "electron_masses_by_direction_mₑ": {"along a": 16, "along c": 24, "along b": "over 50"}, "electron_density_of_states_mass_mₑ": 16, "effective_density_of_conduction_states_at_300_K_per_cm3": 1.6e+21, "distance_to_the_next_conduction_band_of_its_spin_eV": 0.0, "hole_mass_mₑ": "over 50", "hole_masses_by_direction_mₑ": {"along b": "over 50", "along a": "over 50", "along c": "over 50"}, "hole_density_of_states_mass_mₑ": 29, "effective_density_of_valence_states_at_300_K_per_cm3": 3.9e+21, "distance_to_the_next_valence_band_of_its_spin_eV": 0.79}, "structure": {"cell": {"a": 8.109, "b": 13.84, "c": 4.172}, "sites": [["Rb", "2a", 0, 0, 0], ["U", "2c", 0.5, 0, 0.5], ["U", "4f", 0.25, 0.25, 0.5], ["O", "2b", 0.5, 0, 0], ["O", "4e", 0.25, 0.25, 0], ["O", "4j", 0, 0.21, 0.5], ["O", "8q", 0.1978, 0.3936, 0.5]], "relaxed_in": "r²SCAN+U (U = 1 eV on uranium)", "starting_structure": "a calculated one from the Alexandria database"}, "ground_state": {"method": "r²SCAN+U", "program": "dft", "energy_above_hull_meV_per_atom": 20, "magnetic_order": "antiferromagnetic"}, "notes_on_the_results": {"notes": ["Electrons: 15.6 mₑ along a, 23.8 along c and 460 along b, with a harmonic mean of 27.7. Their density-of-states mass, with all bands and valleys, is 16.1 mₑ. At the edge's own wavevector, the next band of its spin lies 0.06 eV higher. Among the states within 0.1 eV of the edge, that vertical distance falls to zero.", "Holes: 2200 mₑ along b, 5000 along a and over 100000 along c, with a harmonic mean of 4500. Their density-of-states mass, with all bands and valleys, is 28.9 mₑ. At the edge's own wavevector, the next band of its spin lies 1.36 eV lower. Among the states within 0.1 eV of the edge, that vertical distance falls to about 0.79 eV.", "The gap of these bands, 1.46 eV, is well under HSE06's, 2.81, so their edges may be other states than the real ones, or have other shapes.", "The magnetic cell is twice as large as the crystal's primitive cell. That folds the bands, so the next band can be the same one, brought from another wavevector.", "The remaining notes are on the crystal's structure and ground state.", "The crystal's relaxation began in space group P6/mmm with 13 atoms in the primitive cell, and didn't keep that symmetry."], "on_the_method": {"known_error": "We have no test on magnets or on bands as narrow as its electrons' and holes', whose masses depend strongly on the functional and the U, and whose real carriers often hop as small polarons."}}, "run_times": {"this_property": ["r²SCAN+U single point with band energies, 6 runs (26 atoms, 90 k-points, spin-polarised): from 61 s (bands at 1 k-point) to 2.6 min (bands at 165 k-points) on 16 vCPUs (AMD EPYC), summing to 11 min.", "BoltzTraP2, band interpolation and Boltzmann transport (26 atoms, 22 bands, 229 irreducible k-points): 8 s on 4 vCPUs (AMD EPYC).", "Together these used 3.0 vCPU-hours."]}}